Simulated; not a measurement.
{"formula": "Tl2ReCl2F4", "space_group": "C2/m", "property": "relaxed structure and formation energy", "method": {"name": "r²SCAN+rVV10", "program": "our DFT code", "known_error": "On layered crystals in our tests, it missed measured formation enthalpies by 0.08 eV per atom and volumes by 1.9% on average; but in 131 F-rich crystals, r²SCAN+rVV10, mostly without a U, made every volume smaller than the measured one, by 6% on average. Its competing phases and elements may have used any of our builds. Put on one zero, their energies agreed within 0.13 meV per atom in nine of ten, but about one magnetic run in fifty ended in another state."}, "notes": ["A learned potential took the relaxation's first steps, and DFT finished it. No distortion of lower symmetry was looked for, except any that an order of spins or orbitals brings, so the crystal may be unstable against one.", "The values with spin–orbit coupling rest on a further run, with no atom moved and the spins started along c. All the others leave it out. In our tests on six compounds, our DFT code and VASP differed by 0.01 eV per atom on average in the coupling's effect on the formation energy.", "The hull is built from a list of measured and predicted phases of these elements, in the same method. Most of those were relaxed by a learned potential and then loosely by DFT, which in a few left the potential's cell as it was.", "In our tests the cohesive energies of 22 transition metals missed by 0.4 eV per atom on average, and a compound carries its elements' errors in proportion.", "Without spin–orbit coupling, which lowers free atoms of Tl, Pb, Bi and Po, the cohesive energy is too high.", "The formation energy is relative to hcp Tl, hcp Re, Cl₂ molecules and F₂ molecules.", "Our list of phases has no other structure of this formula, so none was compared.", "Its gap is called direct or indirect in the zone of the magnetic cell, which is twice as large as the crystal's primitive cell and folds its bands.", "Without a U, the gap in r²SCAN+rVV10 of a compound with moments on an open d shell can be several times too narrow.", "With spin–orbit coupling a gap in r²SCAN+rVV10 is usually too narrow, so it needn't be nearer the real one than the gap without.", "The magnetic orders were compared without spin–orbit coupling, which is strong on Re, and can change which is lowest.", "r²SCAN+rVV10 can choose the wrong magnetic order, or give one to a crystal that really has none."], "values": {"formation_energy_eV_per_atom": -1.857, "energy_above_hull_meV_per_atom": 32, "cohesive_energy_eV_per_atom": 3.95, "band_gap_eV": 1.94, "gap_is_direct": false, "least_direct_gap_eV": 2.01, "density_g_per_cm3": 6.97, "volume_Å3_per_atom": 19.62, "magnetic_order": "antiferromagnetic", "kind_of_order_is_decided_in_this_method": true, "net_moment_μB_per_formula_unit": 0.0, "formation_energy_with_spin_orbit_eV_per_atom": -1.807, "band_gap_with_spin_orbit_eV": 1.73, "dimensions_of_bonding": 3, "is_polar": false, "nearest_neighbours_Å": {"Re–F": 1.96, "Re–Cl": 2.36, "Tl–F": 2.85}, "neighbours": {"Tl": "6 F (2 at 2.85, 2 at 2.97 and 2 at 3.29 Å) and 4 Cl (1 at 3.19, 2 at 3.20 and 1 at 3.26 Å) [2 more F at 3.68 Å]", "Re": "4 F at 1.96 Å and 2 Cl at 2.36 Å [ReF₄Cl₂ octahedron, angles 84 to 96°]", "Cl": "1 Re at 2.36 Å and 4 Tl (1 at 3.19, 2 at 3.20 and 1 at 3.26 Å)", "F": "1 Re at 1.96 Å and 3 Tl (1 at 2.85, 1 at 2.97 and 1 at 3.29 Å)"}, "shortest_distances_of_other_pairs_Å": {"Tl–Tl": 3.58, "Tl–Re": 3.84}, "lowest_mixture_of_other_formulas": [{"formula": "Tl2ReF6", "space_group": "P-3m1", "share_of_atoms": 0.667, "formation_energy_eV_per_atom": -2.253, "structure_is_from": "OQMD"}, {"formula": "Tl2ReCl6", "space_group": "Fm-3m", "share_of_atoms": 0.333, "formation_energy_eV_per_atom": -1.159, "structure_is_from": "Alexandria"}], "energy_above_that_mixture_meV_per_atom": 32}, "structure": {"cell": {"a": 11.283, "b": 6.277, "c": 4.996, "beta": 93.34}, "sites": [["Tl", "4i", 0.3627, 0, 0.3008], ["Re", "2a", 0, 0, 0], ["Cl", "4i", 0.181, 0, 0.7862], ["F", "8j", 0.0627, 0.2317, 0.2302]], "relaxed_in": "r²SCAN+rVV10", "before_relaxation": {"source": "a calculated one from the Alexandria database", "space_group": "C2/m", "cell": {"a": 11.991, "b": 6.277, "c": 5.368, "beta": 92.76}, "sites": [["Tl", "4i", 0.3613, 0, 0.3317], ["Re", "2a", 0, 0, 0], ["Cl", "4i", 0.181, 0, 0.8364], ["F", "8j", 0.0476, 0.2324, 0.2332]]}}, "notes_on_the_results": {"notes": ["Through its 4 Cl and 6 F, Tl shares faces with 4 Tl and 2 Re, edges with 4 Tl, and corners with 2 Tl and 4 Re. Through its 2 Cl and 4 F, Re shares faces with 4 Tl, and corners with 8 Tl.", "The crystal's strongest bonds, judged by their lengths, formed layers before its relaxation, and now form a three-dimensional network. A bond that joins them, Tl–Cl, has shortened from 3.55 to 3.26 Å."]}, "run_times": {"relaxation_and_ground_state": ["The learned potential PET-MAD, first guess at the structure, which DFT may not use (9 atoms): 15 s on 4 vCPUs (AMD EPYC).", "Our DFT code, r²SCAN+rVV10 single point, 8 runs: from 4 s (9 atoms, 48 k-points, light settings) to 16 s (18 atoms, 25 k-points, spin-polarised, light settings) on 4 vCPUs, summing to 63 s.", "Our DFT code, r²SCAN+rVV10 single point, 8 runs (spin-polarised, light settings): from 4 s (18 atoms, 30 k-points) to 17 s (18 atoms, 72 k-points) on 16 vCPUs, summing to 79 s.", "Our DFT code, r²SCAN+rVV10 relaxation, 4 runs (spin-polarised): from 14 s (9 atoms, 48 k-points, 8 steps) to 31 s (18 atoms, 120 k-points, 3 steps) on 16 vCPUs (Intel Xeon), summing to 78 s.", "Our DFT code, r²SCAN+rVV10 single point with band energies, 3 runs (18 atoms, spin-polarised): from 14 s (24 k-points, bands at 13 k-points) to 30 s (120 k-points, bands at 83 k-points) on 16 vCPUs, summing to 60 s.", "Our DFT code, r²SCAN+rVV10+SOC single point with band energies, 2 runs (18 atoms, 24 k-points): 24 s (bands at 13 k-points) and 43 s (with a search for the band edges over many further k-points) on 16 vCPUs (Intel Xeon).", "Together these used 81 vCPU-minutes."]}}